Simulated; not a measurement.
{"formula": "LaCrTiO6", "space_group": "P-31c", "property": "electronic permittivity and Born charges", "method": {"name": "HSE06 perturbation theory, with the ions held, on the structure from r²SCAN+U (U = 1 eV on Cr and 1.4 eV on Ti), in its magnetic order", "program": "dft", "known_error": "In our tests of HSE06 on 15 magnetic insulators, beside four in which it gave no value or didn't finish, the electronic permittivity was typically 6% from the measured one, and no crystal's mean error was much over 10%, except in two compounds of Eu, whose values were 20 and 51% too high."}, "notes": ["The indices and the reflectance, at normal incidence, hold well below the gap and above the vibrations, and the polarisability is by Clausius and Mossotti's relation. A single permittivity is a mean over directions, and the single index and the reflectance follow from the mean electronic permittivity. The principal indices are listed lowest first, and the birefringence is their spread.", "Tensors have x along a and y in the plane of a and b, and a Born tensor is that of the atom at its site's listed position, with a row for each direction of the field.", "The remaining notes are on the crystal's structure and ground state.", "r²SCAN+U can choose the wrong magnetic order, or give one to a crystal that really has none."], "caution": "Some of these results are doubtful; see the notes after them.", "values": {"electronic_permittivity": 5.64, "refractive_index": 2.38, "principal_refractive_indices": [2.125, 2.492, 2.492], "birefringence": 0.367, "reflectance_below_the_gap": 0.166, "electronic_polarisability_Å3_per_formula_unit": 16.5, "electronic_permittivity_tensor": [[6.21, 0, 0], [0, 6.21, 0], [0, 0, 4.51]], "born_charges_e": [{"site": "La", "mean": 5.19, "tensor": [[4.79, 0.29, 0], [-0.29, 4.79, 0], [0, 0, 5.98]]}, {"site": "Cr", "mean": 6.92, "tensor": [[8.21, 0, 0], [0, 8.21, 0], [0, 0, 4.33]]}, {"site": "Ti", "mean": 5.15, "tensor": [[6.65, 0, 0], [0, 6.65, 0], [0, 0, 2.16]]}, {"site": "O", "mean": -2.88, "tensor": [[-3.07, -0.71, 0.59], [-1.73, -3.48, -1.4], [0.21, -1.11, -2.08]]}]}, "structure": {"cell": {"a": 5.046, "c": 10.311}, "sites": [["La", "2b", 0, 0, 0], ["Cr", "2c", "1/3", "2/3", 0.25], ["Ti", "2d", "2/3", "1/3", 0.25], ["O", "12i", 0.0126, 0.3864, 0.1468]], "relaxed_in": "r²SCAN+U (U = 1 eV on Cr and 1.4 eV on Ti)", "starting_structure": "a calculated one from the Open Quantum Materials Database"}, "ground_state": {"method": "r²SCAN+U", "program": "dft", "energy_above_hull_meV_per_atom": 115, "magnetic_order": "ferromagnetic"}, "notes_on_the_results": {"notes": ["Where the gap without exact exchange is narrow or closed, as it is here, HSE06's electronic permittivity can be far off.", "The structure's stability wasn't tested in HSE06. In r²SCAN+U a vibration at Γ is imaginary, at 657i cm⁻¹.", "The remaining notes are on the crystal's structure and ground state.", "In our tests on oxides of tetravalent or pentavalent Cr, so narrow a gap in r²SCAN with a U was typically a quarter of HSE06's. So it may be several times too narrow, though the only one that we could set against measurement was too wide."]}, "run_times": {"this_property": ["HSE06 single point (18 atoms, 48 k-points, spin-polarised): 3.8 min on 16 vCPUs (Intel Xeon).", "HSE06 DFPT permittivity and Born charges with their ground state (18 atoms, 48 k-points, further k-points of its own for the field's response, spin-polarised): 8.7 min on 32 vCPUs (Intel Xeon).", "Together these used 5.6 vCPU-hours."]}}